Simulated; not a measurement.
{"formula": "As8Te9", "space_group": "R-3m", "property": "lattice thermal conductivity", "of": {"temperature_K": 600}, "method": {"name": "the phonons' Boltzmann equation by relaxation times, with three-phonon and isotope scattering but none by electrons, and wave-like tunnelling between branches, on forces from r²SCAN+rVV10", "program": "The DFT code and phono3py 4.13, with our own scripts for the force constants", "known_error": "In our tests near 300 K, some in PBEsol, crystals that were too anharmonic for this method or had imaginary modes came out at 0.3 to 4 times the measured value."}, "notes": ["An element's sites are numbered in the order in which the structure lists them.", "The supercells' electrons are smeared by 0.2 eV, which weakens any anomaly that comes from the Fermi surface.", "Wavevectors q are in the reciprocal axes of the conventional cell.", "The values leave out spin–orbit coupling."], "caution": "Some of these results are doubtful; see the notes after them.", "values": {"conductivity_W_per_m_K": null}, "structure": {"cell": {"a": 4.025, "c": 98.852}, "sites": [["As", "6c", 0, 0, 0.1202], ["As", "6c", 0, 0, 0.1729], ["As", "6c", 0, 0, 0.3521], ["As", "6c", 0, 0, 0.4159], ["Te", "3a", 0, 0, 0], ["Te", "6c", 0, 0, 0.0664], ["Te", "6c", 0, 0, 0.232], ["Te", "6c", 0, 0, 0.2984], ["Te", "6c", 0, 0, 0.4697]], "relaxed_in": "r²SCAN+rVV10", "starting_structure": "a guess, made by putting other elements into another crystal's structure, and relaxing or resizing it with learned potentials"}, "ground_state": {"method": "r²SCAN+rVV10", "program": "dft", "energy_above_hull_meV_per_atom": 31, "magnetic_order": "none"}, "notes_on_the_results": {"notes": ["The conductivity isn't settled, since the fitted force constants give imaginary phonons, among them one of 17i cm⁻¹ at q = (0, 1/2, 1) (in the Brillouin zone of R-3m), moving the atoms mostly along c, with 89% of its kinetic energy on As (49% on As1 and 40% on As4) and 11% on Te, so the crystal may be unstable at 0 K in this method, though the error from the fit or the k-points can be as large in a soft mode.", "With the imaginary modes simply left out, phono3py gives 0.58 W/(m K) at 600 K, as a mean over directions, with principal values from 0.42 to 0.66. That is by relaxation times and tunnelling, and without four-phonon scattering. It may be far off, and counts as no value. In our test in DFT, five real crystals with modes of up to 110i cm⁻¹ came out at 0.3 to 1.9 times their measured conductivities.", "In r²SCAN+rVV10 the crystal has no gap, or one of under 0.1 eV. Heat that electrons carry, which is most of a good metal's, is left out, and so is their scattering of phonons. In our test, InAs, InSb and black phosphorus, whose calculated gaps are under 0.1 eV, came within 13% of their measured conductivities. Cu, TiC and θ-TaN came within 15% of the lattice's part in published calculations that have that scattering, but W was 4 times as high. Al was about 2 to 3.5 times as high as published even without it. TiN, HfN, TaC and NbC, which were checked for their high values, were 4 to 9 times as high as published lattice parts.", "Its harmonic spectrum, by frozen waves, leaves it unsettled whether any mode is imaginary. The lowest came out at 24i cm⁻¹ at q = (0, 1/2, 1).", "The remaining notes are on the crystal's structure and ground state.", "Learned potentials relaxed some other structures of this formula and put them higher, and DFT didn't calculate them, so one may still be lower."]}, "run_times": {"this_property": ["Drawing of randomly displaced supercells: 2 s on 4 vCPUs (Intel Xeon).", "r²SCAN+rVV10 single point, 86 runs: from 29 s (51 atoms, 16 k-points) to 1.7 min (85 atoms, 12 k-points) on 16 vCPUs (AMD EPYC), summing to 77 min.", "phono3py, harmonic phonons, after a fit of force constants to given forces (17 atoms, 441 q-points): 2.0 min on 16 vCPUs (AMD EPYC).", "phono3py, phonon Boltzmann transport by relaxation times with three-phonon scattering, after a fit of force constants to given forces (17 atoms, 441 q-points): 3.3 min on 16 vCPUs (Intel Xeon).", "Together these used 22 vCPU-hours."]}}